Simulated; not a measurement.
{"formula": "Ba(BF4)F", "space_group": "Pmn2_1", "property": "phonon spectrum", "method": {"name": "harmonic phonons by finite displacements in r²SCAN", "program": "Our DFT code for the forces and phonopy 4.13 for the interpolation, with our own scripts for the force constants and sums", "known_error": "In our tests of r²SCAN, 11 of 136 crystals with a measured structure had an imaginary mode, and in 7 crystals whose lowest mode was at 20i to 73i cm⁻¹, VASP's lay within 9 cm⁻¹ of it."}, "notes": ["The LO–TO splitting is from Born charges and ε∞ found by perturbation theory in our DFT code with r²SCAN.", "The optical frequencies at Γ are without the shift of the longitudinal modes.", "The zone's boundary is listed only where a wave doubles the cell.", "A negative frequency is an imaginary one.", "Wavevectors q are in the reciprocal axes of the conventional cell.", "The remaining notes are on the crystal's structure and ground state.", "The gap of a halide in r²SCAN is typically 25 to 35% too narrow, by our tests."], "caution": "Some of these results are doubtful; see the notes after them.", "structure": {"cell": {"a": 4.984, "b": 8.501, "c": 4.483}, "sites": [["Ba", "2a", 0, 0.1609, 0], ["B", "2a", 0, 0.6393, 0.095], ["F", "2a", 0, 0.4857, -0.0013], ["F", "2a", 0, 0.6511, 0.4054], ["F", "2a", 0, 0.9826, 0.4974], ["F", "4b", 0.2286, 0.7204, 0.9887]], "relaxed_in": "r²SCAN", "starting_structure": "a calculated one, made by putting other elements into a structure from the Materials Project or the Crystallography Open Database and relaxing it with the learned potential PET-OMat"}, "values": {"has_imaginary_modes": null, "highest_frequency_cm-1": 1246, "optical_frequencies_at_gamma_cm-1": [-14, 56, 65, 84, 98, 99, 99, 114, 116, 121, 129, 140, 145, 149, 163, 166, 170, 195, 195, 220, 266, 351, 355, 358, 370, 523, 526, 526, 533, 535, 535, 784, 787, 980, 988, 1032, 1035, 1139, 1167], "highest_longitudinal_frequency_at_gamma_cm-1": 1246, "frequencies_at_zone_boundary_cm-1": {"q = (0, 1/2, 0)": [19, 29, 40, 50, 53, 63, 68, 77, 93, 108, 110, 115, 132, 137, 148, 149, 163, 166, 170, 173, 195, 197, 220, 304, 351, 355, 358, 370, 523, 526, 526, 533, 535, 535, 785, 787, 980, 988, 1033, 1043, 1139, 1246], "q = (0, 1/2, 1/2)": [38, 38, 62, 62, 73, 73, 85, 85, 101, 101, 118, 118, 140, 140, 148, 148, 148, 148, 176, 176, 220, 220, 230, 230, 360, 360, 367, 367, 517, 517, 531, 531, 531, 531, 785, 785, 985, 985, 1069, 1069, 1169, 1169], "q = (0, 0, 1/2)": [40, 40, 72, 72, 74, 74, 92, 92, 100, 100, 105, 105, 137, 137, 149, 149, 152, 152, 173, 173, 218, 218, 233, 233, 360, 360, 367, 367, 518, 518, 531, 531, 532, 532, 785, 785, 985, 985, 1071, 1071, 1167, 1167], "q = (1/2, 1/2, 0)": [50, 50, 76, 76, 78, 78, 92, 92, 111, 111, 124, 124, 129, 129, 151, 151, 161, 161, 181, 181, 215, 215, 236, 236, 347, 347, 368, 368, 518, 518, 532, 532, 538, 538, 780, 780, 1012, 1012, 1048, 1048, 1152, 1152], "q = (1/2, 1/2, 1/2)": [61, 61, 71, 71, 82, 82, 110, 110, 117, 117, 122, 122, 136, 136, 146, 146, 154, 154, 163, 163, 217, 217, 243, 243, 351, 351, 373, 373, 511, 511, 527, 527, 539, 539, 781, 781, 1016, 1016, 1060, 1060, 1149, 1149], "q = (1/2, 0, 1/2)": [71, 71, 76, 76, 79, 79, 109, 109, 116, 116, 124, 124, 135, 135, 141, 141, 153, 153, 162, 162, 218, 218, 242, 242, 351, 351, 374, 374, 511, 511, 528, 528, 540, 540, 781, 781, 1015, 1015, 1060, 1060, 1149, 1149], "q = (1/2, 0, 0)": [74, 74, 78, 78, 86, 86, 87, 87, 98, 98, 123, 123, 128, 128, 153, 153, 159, 159, 181, 181, 213, 213, 236, 236, 348, 348, 367, 367, 519, 519, 532, 532, 538, 538, 780, 780, 1015, 1015, 1053, 1053, 1144, 1144]}, "dispersion_cm-1": {"(ζ, 0, 0)": {"ζ = 0": [-14, 0, 0, 0, 56, 65, 84, 98, 99, 111, 114, 116, 121, 129, 140, 145, 163, 165, 170, 195, 195, 220, 238, 266, 351, 355, 358, 370, 523, 526, 527, 533, 535, 535, 784, 787, 988, 1032, 1035, 1071, 1139, 1167], "ζ = 1/4*": [40, 42, 67, 68, 72, 82, 88, 94, 96, 101, 116, 127, 127, 131, 135, 145, 159, 161, 175, 191, 199, 221, 235, 255, 349, 352, 362, 370, 520, 522, 532, 533, 535, 537, 782, 784, 996, 1028, 1042, 1066, 1137, 1159], "ζ = 1/2": [74, 74, 78, 78, 86, 86, 87, 87, 98, 98, 123, 123, 128, 128, 153, 153, 159, 159, 181, 181, 213, 213, 236, 236, 348, 348, 367, 367, 519, 519, 532, 532, 538, 538, 780, 780, 1015, 1015, 1053, 1053, 1144, 1144]}, "(0, ζ, 0)": {"ζ = 0": [-14, 0, 0, 0, 56, 65, 84, 98, 99, 99, 114, 116, 129, 140, 145, 149, 163, 166, 169, 170, 195, 195, 220, 304, 351, 355, 358, 370, 523, 526, 527, 533, 535, 535, 785, 787, 980, 988, 1032, 1044, 1139, 1246], "ζ = 1/4*": [8, 18, 24, 38, 54, 60, 74, 90, 101, 104, 109, 116, 130, 138, 147, 149, 163, 166, 170, 171, 195, 196, 220, 304, 351, 355, 358, 370, 523, 526, 527, 533, 535, 535, 785, 787, 980, 988, 1032, 1044, 1139, 1246], "ζ = 1/2": [19, 29, 40, 50, 53, 63, 68, 77, 93, 108, 110, 115, 132, 137, 148, 149, 163, 166, 170, 173, 195, 197, 220, 304, 351, 355, 358, 370, 523, 526, 526, 533, 535, 535, 785, 787, 980, 988, 1033, 1043, 1139, 1246]}, "(0, 0, ζ)": {"ζ = 0": [-14, 0, 0, 0, 56, 65, 84, 99, 99, 102, 115, 116, 121, 131, 140, 145, 149, 163, 166, 195, 195, 220, 252, 266, 351, 355, 358, 370, 525, 526, 527, 533, 535, 538, 784, 787, 980, 988, 1035, 1093, 1152, 1167], "ζ = 1/4*": [24, 37, 37, 59, 76, 79, 90, 92, 94, 95, 109, 117, 128, 129, 144, 146, 153, 156, 166, 190, 202, 220, 248, 250, 355, 359, 361, 370, 522, 522, 527, 531, 534, 535, 784, 786, 980, 988, 1052, 1083, 1162, 1164], "ζ = 1/2": [40, 40, 72, 72, 74, 74, 92, 92, 100, 100, 105, 105, 137, 137, 149, 149, 152, 152, 173, 173, 218, 218, 233, 233, 360, 360, 367, 367, 518, 518, 531, 531, 532, 532, 785, 785, 985, 985, 1071, 1071, 1167, 1167]}}, "density_of_states": {"bin_width_cm-1": 100, "percent_of_modes": [19, 29, 9, 10, 0, 14, 0, 5, 0, 2, 7, 5, 0], "percent_imaginary": "<0.1"}, "mean_frequency_cm-1": null, "zero_point_energy_meV_per_atom": null, "vibrational_entropy_J_per_K_mol_atoms": null, "isochoric_heat_capacity_J_per_K_mol_atoms": null}, "ground_state": {"method": "r²SCAN", "program": "our DFT code", "energy_above_hull_meV_per_atom": 0, "magnetic_order": "none"}, "notes_on_the_results": {"notes": ["The force constants are from frozen waves at 10 distinct wavevectors, on a superlattice that is at least 13 Å across. One more wave was calculated, where the interpolation was imaginary.", "It isn't settled whether any mode is imaginary. The lowest calculated mode is 14i cm⁻¹ at Γ. That mode's stiffness is within the calculation's noise of zero. It has 91% of its kinetic energy on F. F moves furthest.", "The sums over the modes don't count as values, since they need every mode to be real, which is in doubt. With every imaginary mode taken as a real one of the same size, the sums over the zone give a mean frequency of 375 cm⁻¹, a zero-point energy of 69.8 meV per atom, and at 298 K an entropy of 25.2 and a heat capacity of 18.7 J/(K·mol of atoms). The lowest gap in the spectrum runs from 304 to 347 cm⁻¹.", "The dispersion's lines are in the reciprocal axes of the conventional cell, and run from Γ up to the wave that doubles the primitive cell. A point with * is interpolated, which is least sure for the lowest branches, and can make a real mode imaginary. At ζ = 0 the longitudinal modes have their shift for that direction. Here the interpolation may well make the lowest modes too soft.", "The remaining notes are on the crystal's structure and ground state.", "An estimate puts this formula's other structure higher. It rests on a stored DFT result in VASP's r²SCAN, shifted by a fit to the scale of our DFT code's r²SCAN. Only the shift depends on a structure that a learned potential relaxed."]}, "run_times": {"this_property": ["Our DFT code, r²SCAN single point, 28 runs (14 atoms): from 12 s (64 k-points) to 35 s (200 k-points) on 4 vCPUs (AMD EPYC), summing to 6.8 min.", "Our DFT code, r²SCAN single point, 138 runs: from 5 s (28 atoms, 32 k-points) to 84 s (112 atoms, 25 k-points) on 16 vCPUs (AMD EPYC), summing to 44 min.", "Our DFT code, r²SCAN DFPT permittivity and Born charges with their ground state (14 atoms, 48 k-points, further k-points of its own for the field's response): 12 s on 16 vCPUs (AMD EPYC).", "phonopy, phonon spectrum and thermal properties from given force constants (14 atoms): 4 s on 4 vCPUs (AMD EPYC).", "phonopy, phonon density of states from given force constants (14 atoms): 2 s on 4 vCPUs (AMD EPYC).", "phonopy, phonon dispersion from given force constants (14 atoms): 1 s on 4 vCPUs (AMD EPYC).", "Together these used 12 vCPU-hours."]}}